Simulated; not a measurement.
{"formula": "LiV4OF11", "space_group": "P1", "property": "Bader charges", "method": {"name": "r²SCAN+U (U = 1 eV on V), with Bader's analysis of the density", "program": "our DFT code", "known_error": "In our tests on over 100 crystals, our DFT code's and VASP's mean charges of an element differed by 0.01 e in the median, and by about 0.3 e at most, in perchlorates, where our DFT code's match a calculation with all the electrons."}, "notes": ["Sites are numbered by element in the order of the structure's list, and are given only where an element's atoms differ by 0.05 e or more.", "A Bader charge is not an oxidation state: in a salt it's usually smaller, and in an alloy it also counts how the atoms share the space.", "Our own script averages the atoms' charges, and gives any maximum of the density on a bond between two like atoms of a non-metal or metalloid to those atoms.", "The remaining notes are on the crystal's structure and ground state.", "In our tests on five chlorides and bromides, the gap in r²SCAN with a U was up to 1.5 eV too narrow. We have tested no fluoride, whose gap may be several eV too narrow.", "r²SCAN+U can choose the wrong magnetic order, or give one to a crystal that really has none."], "caution": "The crystal's structure or ground state is in some doubt; see the notes after the results.", "values": {"mean_charges_e": {"Li": 0.92, "V": 2.11, "O": -1.14, "F": -0.75}, "charges_of_unlike_sites_e": {"V1": 2.14, "V2": 2.08, "V3": 2.07, "V4": 2.15, "F1": -0.72, "F2": -0.77, "F3": -0.77, "F4": -0.73, "F5": -0.72, "F6": -0.78, "F7": -0.74, "F8": -0.72, "F9": -0.79, "F10": -0.73, "F11": -0.75}, "mean_basin_volumes_Å3": {"Li": 3.0, "V": 7.9, "O": 14.7, "F": 13.9}}, "structure": {"cell": {"a": 5.054, "b": 5.394, "c": 7.434, "alpha": 94.99, "beta": 90.79, "gamma": 90.53}, "sites": [["Li", "1a", 0.0027, 0.0013, -0.004], ["V", "1a", 0.0028, 0.4181, 0.3134], ["V", "1a", 0.001, 0.4383, 0.8095], ["V", "1a", 0.4777, 0.8985, 0.8052], ["V", "1a", 0.5048, 0.9133, 0.3084], ["O", "1a", 0.1888, 0.7219, 0.8609], ["F", "1a", 0.1207, 0.401, 0.5532], ["F", "1a", 0.1858, 0.0911, 0.2331], ["F", "1a", 0.2796, 0.2101, 0.8813], ["F", "1a", 0.3126, 0.5997, 0.2493], ["F", "1a", 0.3841, 0.9215, 0.5509], ["F", "1a", 0.6377, 0.91, 0.0591], ["F", "1a", 0.6796, 0.5912, 0.7371], ["F", "1a", 0.6883, 0.2321, 0.3625], ["F", "1a", 0.8054, 0.1033, 0.7734], ["F", "1a", 0.8165, 0.7372, 0.3719], ["F", "1a", 0.8807, 0.4112, 0.0665]], "relaxed_in": "r²SCAN+U (U = 1 eV on V)", "starting_structure": "a calculated one from the Alexandria database"}, "ground_state": {"method": "r²SCAN+U", "program": "our DFT code", "energy_above_hull_meV_per_atom": 36, "magnetic_order": "ferromagnetic", "kind_of_order_is_decided_in_this_method": false}, "notes_on_the_results": {"notes": ["The remaining notes are on the crystal's structure and ground state.", "The magnetic order is undecided, since the lowest states are too close to rank with confidence.", "The gap depends on the order: in r²SCAN+U and on the same k-points, another state, with opposed spins and no net moment, has a gap that is 0.07 eV wider."]}, "run_times": {"this_property": ["Our DFT code, r²SCAN+U single point with Bader charges (17 atoms, 192 k-points, spin-polarised): 67 s on 16 vCPUs (AMD EPYC)."]}}